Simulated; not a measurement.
{"title": "Selective deposition: binding and first reactions of GeH₄ [germane] on amorphous HfO₂ with 6.7 OH per nm²", "notation": "A star marks what is bound to the surface.", "series": [{"series": "Selective deposition: GeH₄ [germane] on each surface", "what_changes": "the surface"}, {"series": "Selective deposition: each precursor on amorphous HfO₂ with 6.7 OH per nm²", "what_changes": "the precursor"}], "method": {"slab": "The slab was cut from a glass that the learned potential PET-MAD-S 1.6 quenched from the melt, and that r²SCAN+rVV10 relaxed to zero stress. Its lower part is held, and carries three split water molecules. That potential placed the water, and annealed the slab, and r²SCAN+rVV10 then chose among several forms. For this record DFT relaxed all but the 49 held atoms of the slab's 105 (Hf₂₈H₁₄O₆₃), in a periodic cell of 11.05 by 10.82 Å at 92° (1.19 nm²) that is 30 Å high.", "dft": "Plane-wave PAW DFT, with a cutoff of 540 eV (around which the plane waves fade out), the Γ point alone, Gaussian smearing of 0.01 eV and a dipole correction. Each gas is one molecule in a box, at the same cutoff. Structures were converged on r²SCAN+rVV10's own forces, to 0.03 eV/Å unless a doubt says otherwise, by our optimiser, in which a learned potential only chooses the next point. Each energy is then a single point with a search for lower electronic states, magnetic ones included. The values in HSE06-D3(BJ), optB88-vdW, rev-vdW-DF2 and ωB97M-V are such single points on r²SCAN+rVV10's structures, and not those methods' own minima or saddles.", "search_for_poses": "Poses of the whole molecule were proposed by the learned potential PET-MAD-S 1.6.0 and another learned potential, from 208 starts and by brief heating. DFT relaxed 6 of the lowest. The bound state is the lowest that stayed whole, of those and of the reactions' own starts, and a lower one may exist.", "search_for_reactions": "The sorts of reaction were chosen by rule, from the molecule's groups and the face's sites. Each was searched with the potential PET-MAD (PET-MAD-S 1.6, learned from r²SCAN without spin), with D3(BJ) added, from many docked starts at a few sites of each kind and from the lowest poses, by climbing from half-made bonds and by driving them. A second search with a learned potential proposed further paths. DFT followed the likeliest paths of the likeliest sorts, going by their tops and by how firmly their products are held. A product is its own path's, and a lower one may lie at another site. A saddle has a negative curvature in DFT, and was followed down on both sides. No barrier was searched for between the gas, the bound state and a path's own start. A lower path, or another reaction altogether, may exist.", "warnings": "The optimiser's points go through the program's interface for dynamics, which can warn of a trajectory's energy whenever the search jumps to an unrelated structure. A real change of electronic state at a given structure shows against its single point, and is then listed as a doubt.", "states": "All of these are r²SCAN+rVV10's, unless a key names another method. An atom's number is its place in the cell, and a bonded neighbour is any atom within about 1.3 times the sum of the covalent radii, which at a saddle can be a mere contact. Energies count from the surface before the step, with any arriving gas far away. An imaginary wavenumber is from DFT's curvature along a direction that the optimiser's model gave, so its size is a lower limit. A slab's gap and edges are those of the whole thin slab at its k-points, surface states and underside included, so they aren't the material's own. Where a molecule has no bound empty level, its LUMO is a state of its box. The dipole is the whole cell's, and is positive where its positive end is on top. Lists of vibrations hold the other atoms still, and so can give a smaller imaginary one. Positions are those of the molecule and the atoms that hold it, with the vacuum along +z."}, "known_errors": ["This method's transition states missed our check against measurements: r²SCAN+rVV10 put 18 of 19, mostly of small molecules on silicon and metals, lower against the gas than experiments do, and was off by 0.38 eV on average (76% of their mean size, or 3.7 decades in a rate at 250 °C), and rev-vdW-DF2 by 0.30 eV (59%). A second check judged r²SCAN+rVV10's mean errors by pass marks that we fixed beforehand. Its measurements are mostly of small molecules, and its desorptions mostly of weakly bound ones, near 200 K. The 55 free-energy barriers to desorption from metals were 22% off, mostly too high, which passes, but is no better than guessing one value for all (rev-vdW-DF2 was 30% off, mostly too low, and misses). Without Au and Ag r²SCAN+rVV10's error is 32%, which would miss. The 31 on bare oxides and graphite were 18% off, which passes (rev-vdW-DF2 was 29% off, and misses). The 20 prefactors of desorption were 1.5 decades off, mostly too high, which only just passes, but is no better than guessing one value for all. The 16 free-energy barriers to a first reaction on metals were 26% off, mostly too low, which misses (rev-vdW-DF2 was 26% off, mostly too low, and misses). The 14 free-energy barriers to a layer's decomposition on metals were 51% off, mostly too high, which misses, and is no better than guessing one value for all (rev-vdW-DF2 was 50% off, and misses). The worst was four times too high, in a perfect layer that left its fragments no free site, and 3 more layers gave no value. The 10 chances that a precursor reacts at a collision were 4.2 decades off, too high in 8, which misses, and is no better than guessing one value for all (rev-vdW-DF2 was 4.0 decades off, too high in 8, and misses). About half of those references are our estimates from the dose that saturates a face, whereas the calculation is for its best site. The 12 chances that H₂ or CH₄ reacts at a collision with a metal were 1.6 decades off, too high in 12, which passes (rev-vdW-DF2 was 1.0 decades off, too high in 10, and passes). The 43 full layers' densities were 27% off, which misses. On metals the outcome was right for 42 of 43 molecules that react on heating, and 18 of 27 that leave whole, which misses. Another 5 of its slowest cases hadn't ended. No rate was checked for a precursor of Mo, Ru or Hf, on a native oxide, or for any precursor on a layer.", "In r²SCAN+rVV10, 39 bound states moved by 0.02 eV on average (1% of the binding), and by 0.2 eV at most. The tops of 34 fastest reactions moved by 0.11 eV (11% of the barrier): four were lower by 0.1 to 0.5 eV, and three were higher, the worst by 0.8 and 1.2 eV. Once a slower reaction's top fell by 0.5 eV, which made it the fastest. Both searches share their potentials and their rules for sites, so they can miss the same path.", "Outside the rates, energies are electronic ones, extrapolated to no smearing, with no zero-point, thermal or entropy terms and no spin–orbit coupling. They hold for this slab and coverage, and the slab's size wasn't varied for this case.", "The face is one ideal slab, without steps, defects or impurities other than any that its description names, and it carries one such molecule in each cell.", "These are calculated steps on ideal slabs, and no forecast of whether or where a film grows, even where the methods agree. A rule that we built on such steps called 22 of 50 published cases of selective deposition rightly (44%), where always saying “no selectivity” gets 25."], "doubts": ["This is one patch of 1.2 nm² of one glass, whose sites differ from each other and from other patches'."], "binding": {"value": {"quantity": "adsorption energy, which is negative where it binds. With its sign turned it's the barrier to desorption, if none lies in the way of adsorption", "eV": {"r²SCAN+rVV10": -0.41, "HSE06-D3(BJ)": -0.52, "optB88-vdW": -0.44, "rev-vdW-DF2": -0.32, "ωB97M-V": -0.46}, "agreement": "The slab's 5 methods with dispersion agree on the sign, and span 0.20 eV, or 49% of r²SCAN+rVV10's value."}, "relaxed_poses_above_the_lowest_in_r²SCAN+rVV10_eV": "0.00, 0.00, 0.00, 0.00, 0.01, 0.10. These are the relaxations' own energies, before any search for a lower magnetic state.", "held_by": "no bond or hydrogen bond, going by distances", "shortest_distances_Å": {"its H to the face's Hf": 2.61}, "states": {"the surface alone": {"bonded_neighbours_Å": {"Hf73": "O59 1.95, O63 2.05, O76 2.08, O77 2.09, O66 2.20, O67 2.23"}, "bader_charges_e": {"Hf73": 2.67}, "gap_eV": {"r²SCAN+rVV10": 4.29, "HSE06-D3(BJ)": 5.31}, "band_edges_from_the_vacuum_eV": {"r²SCAN+rVV10": {"highest_filled": -5.69, "lowest_empty": -1.4}, "HSE06-D3(BJ)": {"highest_filled": -6.39, "lowest_empty": -1.07}}, "dipole_e_Å": 0.45}, "the free molecule": {"bonded_neighbours_Å": {"Ge106": "H108 1.52, H110 1.52, H109 1.52, H107 1.52", "H108": "Ge106 1.52"}, "bader_charges_e": {"Ge106": 1.32, "H108": -0.33}, "homo_lumo_gap_eV": {"r²SCAN+rVV10": 8.5, "HSE06-D3(BJ)": 8.66}}, "the bound molecule": {"bonded_neighbours_Å": {"Hf73": "O59 1.96, O63 2.06, O76 2.08, O77 2.10, O66 2.20, O67 2.24", "Ge106": "H109 1.52, H107 1.52, H110 1.52, H108 1.53", "H108": "Ge106 1.53"}, "bader_charges_e": {"Hf73": 2.67, "Ge106": 1.34, "H108": -0.36, "sum over the atoms from the gas": 0.01}, "gap_eV": {"r²SCAN+rVV10": 4.28, "HSE06-D3(BJ)": 5.25}, "dipole_e_Å": 0.47}}, "vibrations": {"method": "r²SCAN+rVV10, harmonic, with imaginary wavenumbers written as negative", "moving_atoms": "H4Ge", "zero_point_energy_less_the_reactants_eV": 0.03, "wavenumbers_per_cm": [2186, 2175, 2155, 2142, 935, 913, 831, 805, 787, 193, 158, 103, 54, 45, 28]}, "positions_Å": "O59 -4.06 -0.36 13.50; O63 -2.19 1.72 14.26; O66 -4.48 1.87 15.11; O67 -2.80 -2.06 14.84; Hf73 -3.13 0.13 15.16; O76 -1.11 -0.31 15.39; O77 -4.55 -0.17 16.68; Ge106 -2.05 2.77 17.79; H107 -0.88 3.26 16.95; H108 -2.42 1.36 17.35; H109 -3.24 3.69 17.63; H110 -1.62 2.68 19.25"}, "reactions": [{"sort": "exchange of its H with the face's O–H", "equation": "O–H* + GeH₄ → O–GeH₃* + H₂", "reacting_bonds": {"where_the_path's_search_began": "at an O atom bonded to three Hf, with the proton of a neighbour, an OH bonded to two Hf", "bonds_to_form": ["H98–H107", "Ge106–O78"], "bonds_to_break": ["O97–H98", "Ge106–H107"]}, "outcome": "Two saddles were found on the path.", "values": [{"quantity": "barrier, from the bound molecule to the highest saddle", "eV": {"r²SCAN+rVV10": 1.5, "HSE06-D3(BJ)": 1.59, "optB88-vdW": 1.52, "rev-vdW-DF2": 1.51, "ωB97M-V": 1.61}, "agreement": "The slab's 5 methods with dispersion span 0.11 eV, or 7% of r²SCAN+rVV10's value."}, {"quantity": "energy of the highest saddle, from the reactants apart", "eV": {"r²SCAN+rVV10": 1.09, "HSE06-D3(BJ)": 1.06, "optB88-vdW": 1.08, "rev-vdW-DF2": 1.19, "ωB97M-V": 1.15}, "agreement": "The slab's 5 methods with dispersion agree on the sign, and span 0.13 eV, or 12% of r²SCAN+rVV10's value."}, {"quantity": "reaction energy with all the products on the surface, from the reactants apart", "eV": {"r²SCAN+rVV10": 0.13, "HSE06-D3(BJ)": 0.14, "optB88-vdW": -0.07, "rev-vdW-DF2": 0.1, "ωB97M-V": 0.11}, "agreement": "The slab's 5 methods with dispersion disagree on the sign, and span 0.21 eV, or 162% of r²SCAN+rVV10's value."}, {"quantity": "reaction energy with the by-product in the gas, from the reactants apart", "eV": {"r²SCAN+rVV10": 0.21, "HSE06-D3(BJ)": 0.25, "optB88-vdW": 0.03, "rev-vdW-DF2": 0.17, "ωB97M-V": 0.23}, "agreement": "The slab's 5 methods with dispersion agree on the sign, and span 0.22 eV, or 105% of r²SCAN+rVV10's value."}, {"quantity": "desorption energy of the by-product, which includes the surface's relaxation afterwards, with no barrier searched for", "eV": {"r²SCAN+rVV10": 0.09, "HSE06-D3(BJ)": 0.11, "optB88-vdW": 0.1, "rev-vdW-DF2": 0.06, "ωB97M-V": 0.12}, "agreement": "The slab's 5 methods with dispersion agree on the sign, and span 0.06 eV, about a value near zero."}], "states": [{"state": "the path's start", "is": "a minimum", "energy_eV": -0.4, "lengths_Å": {"H98–H107": 2.9, "Ge106–O78": 3.91, "O97–H98": 0.96, "Ge106–H107": 1.52}, "bonded_neighbours_Å": {"O78": "Hf62 2.00, Hf79 2.15, Hf84 2.16", "O97": "H98 0.96, Hf79 2.16, Hf55 2.18", "H98": "O97 0.96", "Ge106": "H110 1.52, H107 1.52, H108 1.52, H109 1.53", "H107": "Ge106 1.52"}, "bader_charges_e": {"O78": -1.35, "O97": -1.29, "H98": 0.59, "Ge106": 1.33, "H107": -0.32, "sum over the atoms from the gas": 0.01}, "gap_eV": {"r²SCAN+rVV10": 4.29, "HSE06-D3(BJ)": 5.25}, "dipole_e_Å": 0.48}, {"state": "saddle 1", "is": "a saddle", "energy_eV": 1.09, "lengths_Å": {"H98–H107": 2.14, "Ge106–O78": 1.86, "O97–H98": 0.96, "Ge106–H107": 2.11}, "angles_deg": {"O97–H98–H107": 97, "Ge106–H107–H98": 86, "H107–Ge106–O78": 72}, "imaginary_wavenumber_per_cm": 70, "bonded_neighbours_Å": {"O78": "Ge106 1.86, Hf62 2.11, Hf84 2.28, Hf79 2.35", "O97": "H98 0.96, Hf55 2.18, Hf79 2.22, Hf74 2.62", "H98": "O97 0.96", "Ge106": "H110 1.53, H109 1.53, H108 1.55, O78 1.86", "H107": "Hf79 2.00"}, "bader_charges_e": {"O78": -1.37, "O97": -1.32, "H98": 0.6, "Ge106": 1.63, "H107": -0.57}, "gap_eV": {"r²SCAN+rVV10": 4.0, "HSE06-D3(BJ)": 4.72}, "dipole_e_Å": 0.41, "other_bonds_since_the_reactants": "Hf24–O51, Hf74–O97 and Hf79–H107 formed, and O51–Hf55 parted"}, {"state": "intermediate 1", "is": "a minimum", "energy_eV": 1.06, "lengths_Å": {"H98–H107": 1.98, "Ge106–O78": 1.82, "O97–H98": 0.97, "Ge106–H107": 2.6}, "other_bonds_since_the_reactants": "Hf24–O51, Hf74–O97 and Hf79–H107 formed, and O51–Hf55 parted"}, {"state": "saddle 2", "is": "a saddle", "energy_eV": 1.07, "lengths_Å": {"H98–H107": 1.2, "Ge106–O78": 1.83, "O97–H98": 1.1, "Ge106–H107": 2.71}, "angles_deg": {"O97–H98–H107": 150, "Ge106–H107–H98": 97, "H107–Ge106–O78": 64}, "imaginary_wavenumber_per_cm": 407, "bonded_neighbours_Å": {"O78": "Ge106 1.83, Hf62 2.12, Hf84 2.32, Hf79 2.44", "O97": "H98 1.10, Hf55 2.14, Hf79 2.27, Hf74 2.44", "H98": "O97 1.10, Hf79 2.16", "Ge106": "H109 1.52, H108 1.52, H110 1.52, O78 1.83", "H107": "Hf79 2.06"}, "bader_charges_e": {"O78": -1.38, "O97": -1.33, "H98": 0.5, "Ge106": 1.63, "H107": -0.54}, "gap_eV": {"r²SCAN+rVV10": 4.3, "HSE06-D3(BJ)": 5.25}, "dipole_e_Å": 0.37, "other_bonds_since_the_reactants": "Hf24–O51, Hf74–O97, Hf79–H98 and Hf79–H107 formed, and O51–Hf55 parted"}, {"state": "the path's end", "is": "a minimum", "energy_eV": 0.13, "lengths_Å": {"H98–H107": 0.75, "Ge106–O78": 1.82, "O97–H98": 2.91, "Ge106–H107": 3.34}, "bonded_neighbours_Å": {"O78": "Ge106 1.82, Hf62 2.14, Hf79 2.40, Hf84 2.43", "O97": "Hf79 2.07, Hf55 2.07, Hf74 2.40", "H98": "H107 0.75", "Ge106": "H108 1.52, H109 1.52, H110 1.53, O78 1.82", "H107": "H98 0.75"}, "bader_charges_e": {"O78": -1.38, "O97": -1.34, "H98": 0.0, "Ge106": 1.62, "H107": 0.0}, "gap_eV": {"r²SCAN+rVV10": 4.34, "HSE06-D3(BJ)": 5.39}, "dipole_e_Å": 0.38, "other_bonds_since_the_reactants": "Hf24–O51 and Hf74–O97 formed, and O51–Hf55 parted"}, {"state": "the surface after the step", "is": "a minimum", "lengths_Å": {"Ge106–O78": 1.82}, "bonded_neighbours_Å": {"O78": "Ge106 1.82, Hf62 2.14, Hf79 2.39, Hf84 2.44", "O97": "Hf55 2.07, Hf79 2.07, Hf74 2.40", "Ge106": "H108 1.52, H109 1.52, H110 1.53, O78 1.82"}, "bader_charges_e": {"O78": -1.38, "O97": -1.34, "Ge106": 1.62}, "gap_eV": {"r²SCAN+rVV10": 4.32, "HSE06-D3(BJ)": 5.34}, "band_edges_from_the_vacuum_eV": {"r²SCAN+rVV10": {"highest_filled": -5.89, "lowest_empty": -1.57}, "HSE06-D3(BJ)": {"highest_filled": -6.58, "lowest_empty": -1.25}}, "dipole_e_Å": 0.38, "other_bonds_since_the_reactants": "Hf24–O51 and Hf74–O97 formed, and O51–Hf55 parted"}, {"state": "the leaving gas", "is": "a molecule of H₂", "lengths_Å": {"H98–H107": 0.74}, "bonded_neighbours_Å": {"H98": "H107 0.74", "H107": "H98 0.74"}, "bader_charges_e": {"H98": 0.0, "H107": 0.0}, "homo_lumo_gap_eV": {"r²SCAN+rVV10": 10.91, "HSE06-D3(BJ)": 11.49}}], "vibrations_at_its_top": {"method": "r²SCAN+rVV10, harmonic, with imaginary wavenumbers written as negative", "moving_atoms": "H5GeO", "zero_point_energy_less_the_reactants_eV": 0.03, "wavenumbers_per_cm": [3667, 2126, 2078, 2033, 1308, 1024, 1003, 893, 870, 776, 691, 669, 585, 562, 470, 423, 336, 288, 154, 79, -49]}, "positions_Å": {"saddle 1": "Hf55 4.30 4.90 16.87; Hf62 -0.83 5.13 14.56; Hf74 4.80 1.53 15.98; O78 0.70 5.10 16.01; Hf79 1.87 3.24 15.20; Hf84 1.96 6.90 15.38; O97 3.04 3.13 17.08; H98 2.46 2.97 17.84; Ge106 0.11 4.68 17.72; H107 0.63 2.89 16.72; H108 -0.07 6.15 18.17; H109 1.10 4.09 18.73; H110 -1.28 4.03 17.68"}}, {"sort": "loss of a proton from its Ge–H to the face's O", "equation": "GeH₄ → GeH₃* + H*, with the H going to the face's O", "reacting_bonds": {"where_the_path's_search_began": "with the molecule's H brought to an OH bonded to one Hf, and its Ge to a Hf atom bonded to six O", "bonds_to_form": ["H107–O100", "Ge106–Hf73"], "bonds_to_break": ["Ge106–H107"]}, "outcome": "One saddle was found on the path.", "doubts": ["Some of these results are doubtful; see the notes after them."], "values": [{"quantity": "barrier, from the bound molecule to the highest saddle", "eV": {"r²SCAN+rVV10": 0.87, "HSE06-D3(BJ)": 0.92, "optB88-vdW": 0.93, "rev-vdW-DF2": 0.85, "ωB97M-V": 1.1}, "agreement": "The slab's 5 methods with dispersion span 0.25 eV, or 29% of r²SCAN+rVV10's value."}, {"quantity": "energy of the highest saddle, from the reactants apart", "eV": {"r²SCAN+rVV10": 0.46, "HSE06-D3(BJ)": 0.4, "optB88-vdW": 0.49, "rev-vdW-DF2": 0.53, "ωB97M-V": 0.64}, "agreement": "The slab's 5 methods with dispersion agree on the sign, and span 0.24 eV, or 52% of r²SCAN+rVV10's value."}, {"quantity": "reaction energy with all the products on the surface, from the reactants apart", "eV": {"r²SCAN+rVV10": 0.33, "HSE06-D3(BJ)": 0.2, "optB88-vdW": 0.37, "rev-vdW-DF2": 0.4, "ωB97M-V": 0.42}, "agreement": "The slab's 5 methods with dispersion agree on the sign, and span 0.22 eV, or 67% of r²SCAN+rVV10's value."}], "states": [{"state": "the saddle", "is": "a saddle", "energy_eV": 0.46, "lengths_Å": {"H107–O100": 1.24, "Ge106–Hf73": 3.25, "Ge106–H107": 1.86}, "angles_deg": {"Ge106–H107–O100": 179, "H107–Ge106–Hf73": 78}, "imaginary_wavenumber_per_cm": 866, "bonded_neighbours_Å": {"Hf73": "O59 1.99, O63 2.07, O76 2.09, O77 2.14, O66 2.24, O67 2.30, H110 2.29, Ge106 3.25", "O100": "H101 0.98, H107 1.24, Hf71 2.09", "Ge106": "H108 1.54, H109 1.55, H110 1.60, H107 1.86, Hf73 3.25", "H107": "O100 1.24, Ge106 1.86"}, "bader_charges_e": {"Hf73": 2.68, "O100": -1.26, "Ge106": 0.78, "H107": 0.32, "sum over the atoms from the gas": -0.08}, "gap_eV": {"r²SCAN+rVV10": 3.84, "HSE06-D3(BJ)": 4.48}, "dipole_e_Å": 0.33, "other_bonds_since_the_reactants": "Hf24–O51 and Hf73–H110 formed, and O51–Hf55 parted"}, {"state": "the path's end", "is": "a minimum", "energy_eV": 0.33, "lengths_Å": {"H107–O100": 1.0, "Ge106–Hf73": 3.01, "Ge106–H107": 2.45}, "bonded_neighbours_Å": {"Hf73": "O59 2.02, O76 2.08, O63 2.09, O77 2.14, O66 2.26, O67 2.32, H110 2.20, Ge106 3.01", "O100": "H107 1.00, H101 1.01, Hf71 2.16", "Ge106": "H108 1.56, H109 1.56, H110 1.64, Hf73 3.01", "H107": "O100 1.00"}, "bader_charges_e": {"Hf73": 2.66, "O100": -1.3, "Ge106": 0.59, "H107": 0.59, "sum over the atoms from the gas": -0.07}, "gap_eV": {"r²SCAN+rVV10": 3.36, "HSE06-D3(BJ)": 3.92}, "dipole_e_Å": 0.33, "other_bonds_since_the_reactants": "Hf24–O51 and Hf73–H110 formed, and O51–Hf55 parted"}], "notes_on_the_results": {"doubts": ["By the saddle, Hf24–O51 formed too. The energies include that."]}}, {"sort": "scission of its Ge–H bond", "equation": "GeH₄ → GeH₃* + H*", "reacting_bonds": {"where_the_path's_search_began": "with the molecule's Ge brought to an O atom bonded to three Hf, and its H to a Hf atom bonded to six O, across the bond between those", "bonds_to_form": ["Ge106–O61", "H108–Hf71"], "bonds_to_break": ["Ge106–H108"], "bonds_free_to_break_or_stay": ["O61–Hf71"]}, "outcome": "One saddle was found on the path.", "doubts": ["Some of these results are doubtful; see the notes after them."], "values": [{"quantity": "barrier, from the bound molecule to the highest saddle", "eV": {"r²SCAN+rVV10": 1.38, "HSE06-D3(BJ)": 1.38, "optB88-vdW": 1.47, "rev-vdW-DF2": 1.45, "ωB97M-V": 1.43}, "agreement": "The slab's 5 methods with dispersion span 0.09 eV, or 7% of r²SCAN+rVV10's value."}, {"quantity": "energy of the highest saddle, from the reactants apart", "eV": {"r²SCAN+rVV10": 0.97, "HSE06-D3(BJ)": 0.86, "optB88-vdW": 1.03, "rev-vdW-DF2": 1.14, "ωB97M-V": 0.97}, "agreement": "The slab's 5 methods with dispersion agree on the sign, and span 0.28 eV, or 29% of r²SCAN+rVV10's value."}, {"quantity": "reaction energy with all the products on the surface, from the reactants apart", "eV": {"r²SCAN+rVV10": 0.96, "HSE06-D3(BJ)": 0.84, "optB88-vdW": 1.01, "rev-vdW-DF2": 1.12, "ωB97M-V": 0.92}, "agreement": "The slab's 5 methods with dispersion agree on the sign, and span 0.28 eV, or 29% of r²SCAN+rVV10's value."}], "states": [{"state": "the saddle", "is": "a saddle", "energy_eV": 0.97, "lengths_Å": {"Ge106–O61": 1.86, "H108–Hf71": 1.93, "Ge106–H108": 2.17, "O61–Hf71": 2.78}, "angles_deg": {"H108–Ge106–O61": 79, "Hf71–O61–Ge106": 98, "Ge106–H108–Hf71": 119, "O61–Hf71–H108": 63}, "imaginary_wavenumber_per_cm": 76, "bonded_neighbours_Å": {"O61": "Ge106 1.86, Hf62 2.09, Hf52 2.22", "Hf71": "H108 1.93, O100 2.00, O80 2.09, O70 2.10, O56 2.14, O67 2.18", "Ge106": "H109 1.51, H107 1.53, H110 1.57, O61 1.86", "H108": "Hf71 1.93"}, "bader_charges_e": {"O61": -1.36, "Hf71": 2.64, "Ge106": 1.63, "H108": -0.57, "sum over the atoms from the gas": 0.03}, "gap_eV": {"r²SCAN+rVV10": 4.06, "HSE06-D3(BJ)": 4.86}, "dipole_e_Å": 0.32}, {"state": "the path's end", "is": "a minimum", "energy_eV": 0.96, "lengths_Å": {"Ge106–O61": 1.83, "H108–Hf71": 1.92, "Ge106–H108": 2.58, "O61–Hf71": 2.92}, "bonded_neighbours_Å": {"O61": "Ge106 1.83, Hf62 2.09, Hf52 2.22", "Hf71": "H108 1.92, O100 2.01, O70 2.09, O80 2.10, O67 2.17, O56 2.17", "Ge106": "H109 1.50, H107 1.52, H110 1.55, O61 1.83", "H108": "Hf71 1.92"}, "bader_charges_e": {"O61": -1.36, "Hf71": 2.63, "Ge106": 1.63, "H108": -0.59, "sum over the atoms from the gas": 0.04}, "gap_eV": {"r²SCAN+rVV10": 4.01, "HSE06-D3(BJ)": 4.91}, "dipole_e_Å": 0.29}], "notes_on_the_results": {"doubts": ["Its product is only a shoulder just past the saddle, and no settled form of it was found."]}}], "rates": {"about": "Rates are by transition-state theory, from each named method's energies on r²SCAN+rVV10's structures, with a value for each temperature. The spread is the range of the methods' logarithms. rev-vdW-DF2 and optB88-vdW are close kin, so their agreement shows little. Gases are ideal, with their translation, rigid rotation, symmetry number and spin. Calculated vibrations are r²SCAN+rVV10's harmonic ones, of the whole molecule and of the surface's light atoms that it engages. A small imaginary one counts as real, and any under 50 cm⁻¹ is raised to that. Estimated vibrations come from a rule of ours, which turns a gas's rigid motions into soft vibrations and is fitted to calculated ones, so their prefactors are only typical ones. On 919 calculated states, most of them outside that fit, it misses the free energy's thermal part by 12% on average (about 13-fold in a rate at 280 °C), and by far more with bulky ligands, so it's shifted to match a like calculated state where there is one. Every site is taken to cover 0.2 nm², to match the calculated one, to ignore its neighbours and to trap each molecule that strikes it while it's empty. Desorption follows from that by detailed balance. “At once” marks a constant over kT/h, about 10¹³ s⁻¹, where this theory fails and no spread is given. A reaction's rate is how fast an unreacted site is converted for good, if that were its only reaction. A product can fall back until its by-product leaves, or until a further step uses it up, which is assumed to take a second. Only the time that a site spends unreacted is counted, so a rate can exceed that step's. The rate includes the wait for a molecule, so it can't exceed the collisions, and methods that all reach that limit may still differ on the barrier. Tunnelling, other conformers and a weakly bound molecule's free gliding are left out, so the spread isn't the whole error. These are single steps on an ideal face, and not rates of growth.", "celsius": [150, 250, 350, 450], "gas_pressure_Pa": 10, "log10_collisions_with_a_site_per_second": [4.5, 4.4, 4.4, 4.3], "the_whole_molecule": {"vibrations": "calculated", "entropy_of_adsorption_J_per_mol_K_at_250_C_and_1_bar": -110, "desorption": {"log10_prefactor_per_second_at_250_C": 14.0, "arrhenius_activation_energy_eV_at_250_C": {"r²SCAN+rVV10": 0.3, "rev-vdW-DF2": 0.2, "optB88-vdW": 0.33, "HSE06-D3(BJ)": 0.41, "ωB97M-V": 0.35}, "log10_rate_constant_per_second": {"r²SCAN+rVV10": [10.4, 11.1, 11.5, 11.8], "rev-vdW-DF2": [11.5, 12.0, 12.3, 12.5], "optB88-vdW": [10.0, 10.8, 11.3, 11.6], "HSE06-D3(BJ)": [9.0, 10.0, 10.6, 11.0], "ωB97M-V": [9.8, 10.6, 11.1, 11.5], "spread": [2.5, 2.0, 1.7, 1.5]}}, "log10_share_of_sites_taken_if_it_did_not_react": {"r²SCAN+rVV10": [-5.9, -6.7, -7.2, -7.5], "rev-vdW-DF2": [-7.0, -7.6, -7.9, -8.1], "optB88-vdW": [-5.5, -6.4, -6.9, -7.3], "HSE06-D3(BJ)": [-4.5, -5.5, -6.2, -6.7], "ωB97M-V": [-5.3, -6.2, -6.7, -7.1], "spread": [2.5, 2.1, 1.7, 1.4]}}, "reactions": [{"equation": "O–H* + GeH₄ → O–GeH₃* + H₂", "vibrations": "calculated", "over_its_transition_state_from_the_bound_molecule": {"log10_prefactor_per_second_at_250_C": 10.3, "arrhenius_activation_energy_eV_at_250_C": {"r²SCAN+rVV10": 1.46, "rev-vdW-DF2": 1.46, "optB88-vdW": 1.48, "HSE06-D3(BJ)": 1.55, "ωB97M-V": 1.57}, "log10_rate_constant_per_second": {"r²SCAN+rVV10": [-7.1, -3.7, -1.5, 0.1], "rev-vdW-DF2": [-7.1, -3.8, -1.5, 0.1], "optB88-vdW": [-7.3, -4.0, -1.7, 0.0], "HSE06-D3(BJ)": [-8.1, -4.6, -2.2, -0.5], "ωB97M-V": [-8.4, -4.8, -2.4, -0.6], "spread": [1.3, 1.1, 0.9, 0.7]}}, "log10_reverse_rate_constant_per_second": {"r²SCAN+rVV10": [-2.9, -0.6, 1.0, 2.1], "rev-vdW-DF2": [-4.3, -1.8, 0.0, 1.2], "optB88-vdW": [-5.2, -2.4, -0.6, 0.7], "HSE06-D3(BJ)": [-2.4, -0.1, 1.3, 2.4], "ωB97M-V": [-3.7, -1.3, 0.4, 1.6], "spread": [2.8, 2.3, 1.9, 1.7]}, "desorption_of_its_by_product": {"log10_prefactor_per_second_at_250_C": 12.8, "arrhenius_activation_energy_eV_at_250_C": {"optB88-vdW": 0.01, "HSE06-D3(BJ)": 0.02, "ωB97M-V": 0.02}, "log10_rate_constant_per_second": {"r²SCAN+rVV10": [12.9, 12.9, 12.8, 12.8], "rev-vdW-DF2": ["at once", "at once", 13.0, 12.9], "optB88-vdW": [12.7, 12.7, 12.7, 12.7], "HSE06-D3(BJ)": [12.6, 12.6, 12.6, 12.6], "ωB97M-V": [12.5, 12.6, 12.6, 12.6], "spread": [null, null, 0.4, 0.3]}}, "log10_chance_that_a_colliding_molecule_reacts_before_it_leaves": {"r²SCAN+rVV10": [-17.4, -14.8, -13.0, -11.7], "rev-vdW-DF2": [-18.6, -15.8, -13.8, -12.4], "optB88-vdW": [-14.8, -13.0, -11.6], "HSE06-D3(BJ)": [-17.1, -14.6, -12.8, -11.5], "ωB97M-V": [-18.1, -15.4, -13.5, -12.1]}, "log10_rate_per_site_per_second_if_it_were_the_only_reaction": {"r²SCAN+rVV10": [-13.0, -10.4, -8.6, -7.3], "rev-vdW-DF2": [-14.2, -11.4, -9.4, -8.0], "optB88-vdW": [-12.9, -10.3, -8.6, -7.3], "HSE06-D3(BJ)": [-12.6, -10.1, -8.4, -7.1], "ωB97M-V": [-13.6, -10.9, -9.1, -7.7], "spread": [1.6, 1.3, 1.0, 0.9]}}, {"equation": "GeH₄ → GeH₃* + H*, with the H going to the face's O", "note": "By r²SCAN+rVV10 at 150 °C its product mostly falls back, so its rate rests on the assumed further step, and would be higher if that is quicker.", "vibrations": "calculated and estimated", "over_its_transition_state_from_the_bound_molecule": {"log10_prefactor_per_second_at_250_C": 10.3, "log10_rate_constant_per_second": {"r²SCAN+rVV10": [0.5, 2.3, 3.6, 4.5], "rev-vdW-DF2": [0.7, 2.6, 3.8, 4.7], "optB88-vdW": [-0.3, 1.7, 3.1, 4.1], "HSE06-D3(BJ)": [-0.2, 1.8, 3.2, 4.2], "ωB97M-V": [-2.4, 0.1, 1.7, 2.9], "spread": [3.1, 2.5, 2.1, 1.8]}}, "log10_rate_per_site_per_second_if_it_were_the_only_reaction": {"rev-vdW-DF2": [-19.0, -18.0, -17.2], "optB88-vdW": [-18.6, -17.6, -16.9, -16.5], "HSE06-D3(BJ)": [-16.6, -16.0, -15.6, -15.3], "ωB97M-V": [-19.2, -18.1, -17.4, -16.8]}}, {"equation": "GeH₄ → GeH₃* + H*", "note": "By r²SCAN+rVV10 at 150 °C its product mostly falls back, so its rate rests on the assumed further step, and would be higher if that is quicker.", "vibrations": "calculated and estimated", "over_its_transition_state_from_the_bound_molecule": {"log10_prefactor_per_second_at_250_C": 10.3, "log10_rate_constant_per_second": {"r²SCAN+rVV10": [-5.6, -2.5, -0.5, 1.0], "rev-vdW-DF2": [-6.5, -3.3, -1.1, 0.5], "optB88-vdW": [-6.7, -3.4, -1.2, 0.4], "HSE06-D3(BJ)": [-5.7, -2.6, -0.5, 1.0], "ωB97M-V": [-6.3, -3.1, -0.9, 0.6], "spread": [1.1, 0.9, 0.7, 0.6]}}, "log10_rate_per_site_per_second_if_it_were_the_only_reaction": {"r²SCAN+rVV10": [-25.1, -22.9, -21.4, -20.3], "rev-vdW-DF2": [-27.1, -24.5, -22.7, -21.4], "optB88-vdW": [-25.7, -23.3, -21.8, -20.6], "HSE06-D3(BJ)": [-23.7, -21.8, -20.5, -19.5], "ωB97M-V": [-24.6, -22.5, -21.1, -20.0], "spread": [3.4, 2.7, 2.2, 1.9]}}]}, "run_times": ["placing of the adsorbate's starts, by geometry alone: 2 s on 4 vCPUs (AMD EPYC).", "relaxations with a learned potential, and not DFT, 2 runs (110 atoms): 2 to 25 s each on one shared H100.", "anneals by molecular dynamics, and relaxations with a learned potential, and not DFT, 4 runs (108 to 110 atoms): 30 to 100 s each on one shared H100.", "search for poses with the learned potential PET-MAD-S 1.6.0 and D3 (110 atoms): 1,093 s on 16 vCPUs (AMD EPYC).", "r²SCAN+rVV10 relaxation, with the learned potential PET-MAD choosing the steps, 13 runs (105 to 110 atoms): 38 to 198 s each on 16 vCPUs (AMD EPYC, Intel Xeon).", "r²SCAN+rVV10 single point, with a search for lower electronic states, 19 runs (105 to 110 atoms): 71 to 332 s each on 16 vCPUs (AMD EPYC, Intel Xeon).", "r²SCAN+rVV10 relaxation of a molecule in the DFT code, with the learned potential PET-MAD choosing the steps, 2 runs (2 to 5 atoms): 15 to 23 s each on 8 vCPUs (AMD EPYC).", "r²SCAN+rVV10 single point of a molecule in the DFT code, with a search for lower electronic states, 2 runs (2 to 5 atoms): 21 to 72 s each on 8 vCPUs (AMD EPYC, Intel Xeon).", "search for the step's paths with the learned potential PET-MAD and D3(BJ), 3 runs (110 atoms): 2,486 to 5,948 s each on 16 vCPUs (AMD EPYC, Intel Xeon).", "first guesses at the step's saddles with the learned potential PET-MAD and D3(BJ), 3 runs (110 atoms): 380 to 409 s each on 16 vCPUs (AMD EPYC).", "searches for saddles and their ends with a learned potential, and not DFT, 9 runs (110 atoms): 20 to 137 s each on one shared H100.", "turning groups about their bonds, with no energies, 3 runs: 2 to 3 s each on 4 vCPUs (AMD EPYC).", "checks of the proposed structures with the learned potential PET-MAD and D3(BJ), 3 runs (110 atoms): 193 to 240 s each on 8 vCPUs (AMD EPYC).", "r²SCAN+rVV10 search for saddles and their ends in the DFT code, with the learned potential PET-MAD choosing the steps, 3 runs (110 atoms): 719 to 1,151 s each on 32 vCPUs (AMD EPYC, Intel Xeon).", "rev-vdW-DF2 single point of a molecule in the DFT code, with a search for lower electronic states, 2 runs (2 to 5 atoms): 12 to 33 s each on 8 vCPUs (AMD EPYC, Intel Xeon).", "optB88-vdW single point of a molecule in the DFT code, with a search for lower electronic states, 2 runs (2 to 5 atoms): 31 to 33 s each on 8 vCPUs (Intel Xeon).", "HSE06-D3(BJ) single point of a molecule in the DFT code, with a search for lower electronic states, 2 runs (2 to 5 atoms): 13 to 40 s each on 8 vCPUs (AMD EPYC, Intel Xeon).", "ωB97M-V single point of a molecule in the DFT code, with a search for lower electronic states, 2 runs (2 to 5 atoms): 30 to 38 s each on 8 vCPUs (AMD EPYC).", "rev-vdW-DF2 single point, with a search for lower electronic states, 2 runs (105 to 110 atoms): 46 to 57 s each on 16 vCPUs (AMD EPYC).", "optB88-vdW single point, with a search for lower electronic states, 2 runs (105 to 110 atoms): 49 to 71 s each on 16 vCPUs (AMD EPYC, Intel Xeon).", "HSE06-D3(BJ) single point, with a search for lower electronic states (105 atoms): 17 s on one H200.", "ωB97M-V single point, with a search for lower electronic states (105 atoms): 45 s on one H100.", "rev-vdW-DF2 single points on 3 structures in the DFT code, with a search for lower electronic states, 2 runs (110 atoms): 145 to 272 s each on 16 vCPUs (AMD EPYC).", "optB88-vdW single points on 3 structures in the DFT code, with a search for lower electronic states, 2 runs (110 atoms): 212 to 460 s each on 16 vCPUs (AMD EPYC, Intel Xeon).", "HSE06-D3(BJ) single points on 3 structures in the DFT code, with a search for lower electronic states, 2 runs (110 atoms): 1,395 to 1,585 s each on 16 vCPUs (AMD EPYC).", "ωB97M-V single points on 3 structures in the DFT code, with a search for lower electronic states, 2 runs (110 atoms): 3,715 to 6,395 s each on 16 vCPUs (AMD EPYC, Intel Xeon).", "rev-vdW-DF2 single points on 5 structures in the DFT code, with a search for lower electronic states (110 atoms): 377 s on 16 vCPUs (AMD EPYC).", "optB88-vdW single points on 5 structures in the DFT code, with a search for lower electronic states (110 atoms): 251 s on 16 vCPUs (AMD EPYC).", "HSE06-D3(BJ) single points on 5 structures in the DFT code, with a search for lower electronic states (110 atoms): 1,963 s on 16 vCPUs (AMD EPYC).", "ωB97M-V single points on 5 structures in the DFT code, with a search for lower electronic states (110 atoms): 10,122 s on 16 vCPUs (AMD EPYC).", "r²SCAN+rVV10 force constants by finite differences in the DFT code, 6 runs (105 to 110 atoms): 218 to 896 s each on 16 vCPUs (AMD EPYC, Intel Xeon).", "r²SCAN+rVV10 force constants by finite differences in the DFT code, 2 runs (2 to 5 atoms): 124 to 137 s each on 8 vCPUs (Intel Xeon).", "HSE06-D3(BJ) single point, with a search for lower electronic states (110 atoms): 1,101 s on 16 vCPUs (Intel Xeon).", "ωB97M-V single point, with a search for lower electronic states (110 atoms): 1,761 s on 16 vCPUs (Intel Xeon)."]}